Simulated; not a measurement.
{"formula": "TaON", "space_group": "C2/m", "property": "point defect", "of": {"defect": "W on Ta's site", "site": ["Ta", "4i", 0.1885, 0, 0.8049]}, "method": {"name": "r²SCAN supercell at one k-point, searched from several starting structures in PBEsol, relaxed in VASP, given its energies by single points in our DFT code, corrected for its size, and set against HSE06's band edges", "program": "VASP 6.6.1 for the supercells' structures, with our DFT code for their energies, our DFT code for the band edges and the permittivity, and pydefect 0.10.1 for the correction", "known_error": "Twenty donors' levels were 0.15 eV from measured ones on average, but the seven deeper than 0.1 eV were 0.4 off and the worst 1.4; formation energies were 0.5 eV off for Schottky and Frenkel pairs, nearly all in halides, and a like calculation of neutral oxygen vacancies was 0.8 eV off. All those tests but the oxygen vacancies' had VASP's energies for the supercells, and not our DFT code's. The cells weren't relaxed again in our DFT code, which would usually change the energies only slightly."}, "notes": ["Charges from +1 to −1 were calculated, in a supercell of 72 atoms whose images lie 9.7 Å apart. There, at one mean-value k-point, away from Γ, VASP relaxed nine defect structures with PBEsol, and then, with r²SCAN, the best at each charge that the defect held. A relaxation stops, often at its first step in the second functional, once it is predicted to gain under 4 meV more in the first or 8 meV in the second, and that gain is counted. One that runs out of steps may have up to 50 meV left. The size correction (after Kumagai and Oba) uses a static permittivity of 31 to 41 by axis. Of two sites it is on the one that is lowest at a charge of +1, by 0.46 eV in PBEsol. Its other charges were started only there, and on another site its levels may differ.", "Where W has a partly filled d or f shell, its levels are less sure, since r²SCAN misplaces such a shell.", "Only the nearest neighbours are listed, so longer bonds may be left out. In such a compound of Ta, HSE06's gap may be too wide as well as too narrow, and the levels' depths err with it. The edges' error also passes into the formation energies of charged states, and of those with a shallow or localised carrier.", "The remaining notes are on the crystal's structure and ground state.", "A real form can lie above another if it is made at high pressure or temperature. DFT can also misrank two forms, as r²SCAN puts rutile above anatase, and hcp Co above bcc.", "The gap in r²SCAN is typically 20 to 30% too narrow, by our tests."], "caution": "Some of these results are doubtful; see the notes after them.", "structure": {"cell": {"a": 13.063, "b": 3.857, "c": 6.722, "beta": 107.68}, "sites": [["Ta", "4i", 0.1023, 0, 0.2078], ["Ta", "4i", 0.1885, 0, 0.8049], ["O", "4i", 0.1403, 0, 0.5065], ["O", "4i", 0.3649, 0, 0.7892], ["N", "4i", 0.0543, 0, 0.863], ["N", "4i", 0.2586, 0, 0.1476]], "relaxed_in": "r²SCAN", "starting_structure": "a measured one from the Crystallography Open Database"}, "values": {"host_band_gap_eV": 3.38, "stable_charges": null, "transition_levels": [{"charges": "+1/0", "above_valence_band_eV": null, "below_conduction_band_eV": null}, {"charges": "0/-1", "above_valence_band_eV": null, "below_conduction_band_eV": null}], "formation_energy_with_fermi_level_at_valence_band_top_eV": {"+1": -1.62, "0": null, "-1": 4.21}, "formation_energy_with_fermi_level_in_mid_gap_eV": 0.07, "growth_for_these_energies": {"favours_the_defect": "most", "chemical_potentials_from_elements_at_0_K_eV": {"W": 0.0, "Ta": -1.74}, "in_equilibrium_with": ["N₂ gas at 1000 K and 1 bar", "elemental W", "solid Ta₃O₆N from the Materials Project"]}, "unpaired_electrons": {"+1": 0, "0": 1, "-1": 0}}, "ground_state": {"method": "r²SCAN", "program": "our DFT code", "energy_above_hull_meV_per_atom": 42, "magnetic_order": "none"}, "notes_on_the_results": {"notes": ["Aligned by the mean electrostatic potential, HSE06's valence-band top lies 0.51 eV below r²SCAN's, and its conduction-band bottom 0.24 eV above r²SCAN's, whose gap is 2.63 eV with the supercell's settings. These values leave out spin–orbit coupling, which hardly changes the ground state's gap. Unless it is said below, a deep level stays put while those edges move, so its depth changes by that edge's shift.", "The formation energies and levels are from single points in our DFT code with r²SCAN, at the same k-point, on the structures that VASP relaxed: the perfect cell's and the defect's at charges of +1, 0 and −1, and also as the trapped electron distorts it. The elements' energies are our DFT code's too, as the chemical potentials are. The structures, the spins, the orbitals that decide which states count and the relaxation that follows a capture are VASP's. So are r²SCAN's own gap and band edges above.", "The charges' crossing (+1/−1) lies 2.92 eV above the valence-band top.", "At a charge of +1, it has 4 N at 1.81 to 2.15 Å and 1 O at 1.87 Å, where Ta had 1 O at 1.91 Å and 4 N at 1.91 to 2.21 Å. At a charge of −1, it has 4 N at 1.81 to 2.12 Å and 1 O at 2.00 Å, where Ta had 1 O at 1.91 Å and 4 N at 1.91 to 2.21 Å. At a charge of 0 the defect has the localised electron. 50% of its orbital is on one W, with 7% on one Ta nearby. The W's 4 bonds to N, of 1.81 to 2.15 Å, change by between −0.03 and +0.03 Å, and its 2 bonds to O, of 1.87 to 2.40 Å, lengthen by between 0.03 and 0.08 Å.", "The following capture's numbers are only for information, and aren't settled, since the energy of one of its two charges isn't. At a charge of 0 the defect can capture a hole from the valence-band top, which frees 2.81 eV. The atoms then move, by 1.9 amu^½ Å in mass-weighted distance, and give 0.49 eV to phonons, so the emission peaks at 2.32 eV. Of that relaxation, 0.23 eV is the correction for the cell's size, mostly for the ions' polarisation beyond it. The motion and its forces are only those within the cell. By the forces that set off that motion, the phonons' mean energy is 85 meV, and so the Huang–Rhys factor is 5.8. That makes the band 0.48 eV wide at half its height in the cold, and 0.50 eV at 300 K. The two states' parabolas cross 2.7 eV up, which is the classical barrier to capture without light. Any error in HSE06's gap passes into these energies.", "At a charge of 0 the electron is loosely trapped. In our tests such ones came out up to 1.1 eV deeper than in HSE06, so that charge's energy and levels aren't settled.", "These numbers aren't settled, and are only for information. The charges that came out stable are +1, 0 and −1. With the Fermi level at the valence-band top, the formation energy came out at 1.19 eV at a charge of 0. A localised carrier's energy is from an orbital of the distorted cell without it, and moves with its band edge from r²SCAN to HSE06. Counted from the valence-band top, the runs put the level (+1/0) at 2.81 eV and the level (0/−1) at 3.02 eV.", "N₂ and O₂ are taken as no richer than at 1000 K and 1 bar, and all else is at 0 K. With the Fermi level less than 1.62 eV above the valence-band top its energy is below zero, so it would form until it had pushed the Fermi level back.", "The remaining notes are on the crystal's structure and ground state.", "The crystal lies 42 meV per atom above another structure of this formula, a measured one (COD 1525454) in space group P2_1/c."]}, "run_times": {"this_property": ["Our DFT code, r²SCAN single point, 6 runs: from 8 s (12 atoms, 72 k-points) to 68 s (72 atoms, 1 k-point, spin-polarised) on 4 vCPUs, summing to 3.4 min.", "Our DFT code, HSE06 single point with band energies (12 atoms, 72 k-points, bands at 7 k-points): 78 s on 16 vCPUs (AMD EPYC).", "Our DFT code, r²SCAN single point with band energies, 2 runs (12 atoms, 135 k-points): 10 s (bands at 4 k-points) and 21 s (bands at 16 k-points) on 4 vCPUs.", "Our DFT code, r²SCAN DFPT Γ-point phonons, permittivity and Born charges with their ground state (12 atoms, 96 k-points, further k-points of its own for the field's response): 35 s on 16 vCPUs (AMD EPYC).", "pydefect, finite-size charge corrections, 16 runs: 2 to 4 s each on 4 vCPUs, summing to 40 s.", "Its runs, timed or not, include those on the perfect crystal, and any on an element, but not those behind its hull of competing phases."]}}